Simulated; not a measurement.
{"formula": "La2YHfP4", "space_group": "P2/m", "property": "relaxed structure and formation energy", "method": {"name": "r²SCAN", "program": "dft", "known_error": "On compounds other than oxides and halides in our tests, it missed measured formation enthalpies by 0.06 eV per atom and volumes by 1.6% on average. Its competing phases and elements may have used any of our builds. Put on one zero, their energies agreed within 0.13 meV per atom in nine of ten, but about one magnetic run in fifty ended in another state."}, "notes": ["A learned potential took the relaxation's first steps, and DFT finished it. No distortion of lower symmetry was looked for, except any that an order of spins or orbitals brings, so the crystal may be unstable against one.", "The values with spin–orbit coupling rest on a further run, with no atom moved. All the others leave it out.", "The hull is built from a list of measured and predicted phases of these elements, in the same method. Most of those were relaxed by a learned potential and then loosely by DFT, which in a few left the potential's cell as it was.", "In our tests the cohesive energies of 22 transition metals missed by 0.4 eV per atom on average, and a compound carries its elements' errors in proportion.", "The states at the Fermi level are averaged over about 0.1 eV.", "A label such as La1 counts that element's sites, in the structure's order.", "Our list of phases has no other structure of this formula, so none was compared."], "values": {"formation_energy_eV_per_atom": -1.709, "energy_above_hull_meV_per_atom": 30, "cohesive_energy_eV_per_atom": 5.69, "band_gap_eV": 0.0, "states_at_fermi_level_per_eV_per_atom": 0.22, "unenhanced_sommerfeld_coefficient_mJ_per_K2_per_mol_of_atoms": 0.52, "density_g_per_cm3": 5.89, "volume_Å3_per_atom": 23.57, "magnetic_order": "none", "formation_energy_with_spin_orbit_eV_per_atom": -1.708, "band_gap_with_spin_orbit_eV": 0.0, "states_at_fermi_level_with_spin_orbit_per_eV_per_atom": 0.22, "dimensions_of_bonding": 3, "is_polar": false, "nearest_neighbours_Å": {"Hf–P": 2.71, "Y–P": 2.82, "La–P": 2.93}, "neighbours": {"La1": "6 P at 3.02 Å and 6 La at 4.04 Å [LaP₆ octahedron, angles 84 to 96°]", "La2": "6 P at 2.93 Å and 6 La at 4.04 Å [LaP₆ octahedron, angles 84 to 96°]", "Y": "6 P at 2.82 Å [YP₆ octahedron, angles 84 to 96°]", "Hf": "6 P (2 at 2.71 and 4 at 2.73 Å) [HfP₆ octahedron, angles 85 to 95°]", "P1": "1 Hf at 2.71 Å, 2 Y at 2.82 Å and 3 La (2 at 2.93 and 1 at 3.02 Å)", "P2": "2 Hf at 2.73 Å, 1 Y at 2.82 Å and 3 La (1 at 2.93 and 2 at 3.02 Å)"}, "lowest_mixture_of_other_formulas": [{"formula": "LaP", "space_group": "Fm-3m", "share_of_atoms": 0.5, "formation_energy_eV_per_atom": -1.823, "structure_is_from": "the Materials Project"}, {"formula": "HfP", "space_group": "P6_3/mmc", "share_of_atoms": 0.25, "formation_energy_eV_per_atom": -1.437, "structure_is_from": "the Materials Project"}, {"formula": "YP", "space_group": "Fm-3m", "share_of_atoms": 0.25, "formation_energy_eV_per_atom": -1.872, "structure_is_from": "the Materials Project"}], "energy_above_that_mixture_meV_per_atom": 30}, "structure": {"cell": {"a": 7, "b": 4.037, "c": 7.064, "beta": 109.12}, "sites": [["La", "1a", 0, 0, 0], ["La", "1e", 0.5, 0.5, 0], ["Y", "1f", 0, 0.5, 0.5], ["Hf", "1g", 0.5, 0, 0.5], ["P", "2m", 0.2538, 0, 0.7267], ["P", "2n", 0.2701, 0.5, 0.2795]], "relaxed_in": "r²SCAN", "before_relaxation": {"source": "a calculated one from the Alexandria database", "space_group": "P2/m", "cell": {"a": 6.991, "b": 4.03, "c": 7.047, "beta": 109.13}, "sites": [["La", "1a", 0, 0, 0], ["La", "1e", 0.5, 0.5, 0], ["Y", "1f", 0, 0.5, 0.5], ["Hf", "1g", 0.5, 0, 0.5], ["P", "2m", 0.2541, 0, 0.7276], ["P", "2n", 0.2698, 0.5, 0.2786]]}}, "notes_on_the_results": {"notes": ["Through its 6 P, La1 shares edges with 6 La, 4 Y and 2 Hf, and corners with 6 Hf. Through its 6 P, La2 shares edges with 6 La, 2 Y and 4 Hf, and corners with 6 Y. Through its 6 P, Y shares edges with 6 La, 2 Y and 4 Hf, and corners with 6 La. Through its 6 P, Hf shares edges with 6 La, 4 Y and 2 Hf, and corners with 6 La.", "The formation energy is relative to double hcp La, hcp Y (ferromagnetic in r²SCAN, unlike the real metal; the moments lower that metal by about 40 meV per Y atom), hcp Hf and black P (measured enthalpies usually start from red P or else from white P, which lies higher).", "No lower state came from starting with parallel spins."]}, "run_times": {"relaxation_and_ground_state": ["The learned potential PET-MAD, first guess at the structure, which DFT may not use (8 atoms): 11 s on 4 vCPUs (AMD EPYC).", "r²SCAN single point, 4 runs (8 atoms): from 11 s (168 k-points, light settings) to 19 s (168 k-points, spin-polarised, light settings) on 4 vCPUs (AMD EPYC), summing to 59 s.", "r²SCAN single point (8 atoms, 432 k-points): 11 s on 16 vCPUs (AMD EPYC).", "r²SCAN relaxation (8 atoms, 224 k-points, 5 steps): 15 s on 16 vCPUs (AMD EPYC).", "r²SCAN single point with band energies (8 atoms, 240 k-points, bands at 298 k-points): 13 s on 16 vCPUs (AMD EPYC).", "r²SCAN single point with density of states (8 atoms, 96 k-points, 768-point k-mesh for the density of states): 8 s on 16 vCPUs (AMD EPYC).", "r²SCAN+SOC single point with density of states (8 atoms, 96 k-points, 768-point k-mesh for the density of states): 29 s on 16 vCPUs (AMD EPYC).", "Together these used 25 vCPU-minutes."]}}